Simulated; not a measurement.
{"formula": "K3SmHo2Te6", "space_group": "C2/m", "property": "band gap", "method": {"name": "HSE06, without phonons or spin–orbit coupling, but for the values that name the coupling", "program": "our DFT code", "known_error": "In our tests on six semiconductors with 4f electrons in the core, HSE06's gap was narrower than the measured one, mostly an edge of absorption, by 0.35 eV on average and by up to 0.6."}, "notes": ["HSE06's band edges were sought on its k-mesh, at points where the ground state's bands lie at or near their edges, and where its own levels pointed to a narrower gap. So a place that symmetry doesn't fix is usually taken from those bands, and is only rough.", "Real 4f levels can lie within the gap, and absorb light below it.", "Coordinates of k are in the reciprocal axes of the conventional cell.", "The remaining notes are on the crystal's structure and ground state.", "Sm and Ho are calculated as trivalent, with their 4f electrons held in the core, so those moments and levels are left out. Their PAW files are pslibrary's, regenerated with an added f projector that was set by agreement with VASP.", "Sm's empty 4f level may really lie below the conduction band, and narrow the gap.", "The ground state's values with spin–orbit coupling are our DFT code's without it, plus the changes that VASP finds in r²SCAN, since our DFT code can't add it with our PAW files that hold 4f electrons in the core."], "caution": "The crystal's structure or ground state is in some doubt; see the notes after the results.", "structure": {"cell": {"a": 7.737, "b": 13.4, "c": 8.502, "beta": 107.67}, "sites": [["K", "2a", 0, 0, 0], ["K", "4g", 0, 0.3353, 0], ["Sm", "2d", 0, 0.5, 0.5], ["Ho", "4h", 0, 0.167, 0.5], ["Te", "4i", 0.2314, 0, 0.7116], ["Te", "8j", 0.2404, 0.3305, 0.7124]], "relaxed_in": "r²SCAN+rVV10", "starting_structure": "a calculated one from the Alexandria database"}, "values": {"band_gap_eV": 1.9, "gap_type": "indirect", "valence_top_at": "Γ", "conduction_bottom_at": "zone-boundary point k = (0, 1, 0)", "least_direct_gap_eV": 2.58, "least_direct_gap_at": "near k = (0, 0.84, 0)", "band_gap_with_spin_orbit_eV": 1.6, "least_direct_gap_with_spin_orbit_eV": 2.45}, "ground_state": {"method": "r²SCAN+rVV10", "program": "our DFT code", "energy_above_hull_meV_per_atom": 1, "band_gap_eV": 1.54, "band_gap_with_spin_orbit_eV": 1.24, "magnetic_order_without_4f_moments": "none"}, "notes_on_the_results": {"notes": ["The gap with spin–orbit coupling is HSE06's, less the 0.30 eV that the coupling takes from the gap in VASP's r²SCAN on this structure. That is only an estimate, and may be too wide, since VASP's band edges weren't searched for. The least direct gap with it is estimated in the same way. The coupling can't be added in our DFT code, since our PAW files with 4f electrons in the core are only scalar-relativistic.", "The remaining notes are on the crystal's structure and ground state.", "The ground state's band edges weren't searched for again with spin–orbit coupling, so its gap with that may be too wide."]}, "run_times": {"this_property": ["Our DFT code, HSE06 single point with band energies (12 atoms, 3×3×3 k-mesh, bands at 8 k-points): 7.5 min on 16 vCPUs (Intel Xeon)."]}}